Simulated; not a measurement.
{"formula": "WO3", "space_group": "P2_1/c", "property": "point defect", "of": {"defect": "Ta on W's site"}, "method": {"name": "HSE06 supercell at one k-point, with the atoms relaxed from where r²SCAN left them after a search in PBEsol, and corrected for its size, with r²SCAN's changes of energy in a larger supercell of 160 atoms", "program": "VASP 6.6.1, with our DFT code for the band gap and the permittivities, and pydefect 0.10.1 for the correction", "known_error": "Only two deep acceptors' levels were checked, which were 0.06 and 0.13 eV deeper than measured; those tests had no larger supercell and no relaxation in the hybrid."}, "notes": ["Charges from +3 to −1 were calculated, in a supercell of 64 atoms whose images lie 10.4 Å apart. There, at one mean-value k-point, away from Γ, VASP relaxed 54 defect structures with PBEsol, and then, with r²SCAN, the best at each charge that the defect held. A relaxation stops, often at its first step in the second functional, once it is predicted to gain under 4 meV more in the first or 8 meV in the second, and that gain is counted. One that runs out of steps may have up to 50 meV left. The size correction (after Kumagai and Oba) uses a static permittivity of 10 to 60 by axis.", "Where Ta has a partly filled d or f shell, its levels are less sure, since its starting structures and spins are r²SCAN's, and a hybrid too can misplace such a shell.", "Only the nearest neighbours are listed, so longer bonds may be left out.", "In such a compound of W, HSE06's gap may be too wide as well as too narrow, and the levels' depths err with it.", "The remaining notes are on the crystal's structure and ground state.", "The gap in r²SCAN is typically 20 to 30% too narrow, by our tests."], "caution": "Some of these results are doubtful; see the notes after them.", "values": {"host_band_gap_eV": 3.08, "stable_charges": null, "transition_levels": [{"charges": "+2/-1", "above_valence_band_eV": null, "below_conduction_band_eV": null}]}, "structure": {"cell": {"a": 5.285, "b": 5.193, "c": 7.742, "beta": 91.37}, "sites": [["W", "4e", 0.2458, 0.2351, 0.2139], ["O", "4e", 0.0395, 0.5372, 0.2827], ["O", "4e", 0.2482, 0.1849, 0.4941], ["O", "4e", 0.4687, 0.5315, 0.7173]], "relaxed_in": "r²SCAN", "starting_structure": "a calculated one from the Materials Project"}, "ground_state": {"method": "r²SCAN", "program": "our DFT code", "energy_above_hull_meV_per_atom": 0, "magnetic_order": "none"}, "notes_on_the_results": {"notes": ["VASP then relaxed the perfect cell and six of the defect's structures in HSE06, on the same lattice. The perfect cell's atoms moved by up to 0.06 Å, which gained 0.16 eV, and the defect's structures were given the same moves beforehand. The valence-band top is the perfect cell's highest level, moved by r²SCAN's step from its k-point to the true top. The gap of 3.08 eV is HSE06's by our DFT code on r²SCAN's structure, less the 0.01 eV by which relaxing narrowed it at the cell's k-point. These values leave out spin–orbit coupling, which narrows the ground state's gap by 0.02 eV.", "The study in r²SCAN has these doubts. The closed shell at a charge of +1 came out unstable beside a stable open one, from whose structure it wasn't started. So a lower form or spin of it may have been missed, and its energy and levels aren't settled. The hybrid started only from its structures, so a level beside a charge of +1 isn't settled here either.", "With r²SCAN, VASP also relaxed the states that are stable or nearly so in a larger supercell, of 160 atoms whose images lie 13.9 Å apart, and corrected them likewise. That changed their energies by −0.11 eV at +2, +0.01 eV at +1, −0.02 eV at 0 and +0.04 eV at −1. HSE06 wasn't run in that cell, and its energies at those charges are given the same changes.", "As the Fermi level rises through the gap, the defect's charge seems to go from +2 to −1. (+2/−1) isn't settled, and came out 0.99 eV above the valence-band top and 2.08 eV below the conduction-band bottom. It takes more than one electron at once (negative U), and there the charge +1 lies 0.34 eV higher and 0 lies 0.32 eV higher.", "Counting from the valence-band top, the study from r²SCAN's energies, in HSE06's gap of 3.09 eV on r²SCAN's structure, has (+2/−1) at 0.94 eV. Not all of that study's levels are settled.", "At a charge of −1, it has 6 O at 1.82 to 2.22 Å, where W had 6 O at 1.74 to 2.18 Å. At a charge of +2, with one unpaired electron and 90% of the atoms' spin on two O, it has 6 O at 1.83 to 2.15 Å, where W had 5 O at 1.74 to 1.99 Å, and lies 0.5 Å off the site, and one O atom has moved 1.4 Å off its site.", "At a charge of +3 the run of a structure that isn't among the stable ones in r²SCAN didn't finish soundly, and is left out.", "The defect's own relaxation in HSE06 gained 0.06 eV at +2, 0.07 eV at +1, 0.36 eV at 0 and 0.01 eV at −1.", "The following capture's numbers are only for information, and aren't settled, since one of its two states isn't counted as stable. At a charge of 0 the defect can capture an electron from the conduction-band bottom, which frees 2.40 eV. The atoms then move, by 3.7 amu^½ Å in mass-weighted distance, and give 1.44 eV to phonons, so the emission peaks at 0.96 eV. Of that relaxation, 0.35 eV is the correction for the cell's size, mostly for the ions' polarisation beyond it. The motion and its forces are only those within the cell. By the forces that set off that motion, the phonons' mean energy is 54 meV, and so the Huang–Rhys factor is 27. That makes the band 0.66 eV wide at half its height in the cold, and 0.75 eV at 300 K. The two states' parabolas cross 0.16 eV up, which is the classical barrier to capture without light. Any error in HSE06's gap passes into these energies. This capture is at the level (0/−1), 0.67 eV above the valence-band top and 2.40 eV below the conduction-band bottom. That isn't among the levels above, since the state at a charge of 0 misses being stable by 0.32 eV where it comes nearest. In that state, with one unpaired electron and 68% of the atoms' spin on one O, it has 6 O at 1.86 to 2.05 Å, where W had 6 O at 1.74 to 2.18 Å."]}, "run_times": {"this_property": ["Our DFT code, r²SCAN single point (16 atoms, 48 k-points): 5 s on 4 vCPUs (AMD EPYC).", "Our DFT code, HSE06 single point with band energies (16 atoms, 48 k-points, bands at 4 k-points): 72 s on 16 vCPUs (Intel Xeon).", "Our DFT code, r²SCAN single point with band energies (16 atoms, 96 k-points, bands at 4 k-points): 7 s on 4 vCPUs (AMD EPYC).", "Our DFT code, r²SCAN DFPT Γ-point phonons, permittivity and Born charges with their ground state (16 atoms, 72 k-points, further k-points of its own for the field's response): 84 s on 16 vCPUs (Intel Xeon).", "pydefect, finite-size charge corrections, 72 runs: 1 to 3 s each on 4 vCPUs, summing to 2.5 min.", "Its runs, timed or not, include those on the perfect crystal, and the semilocal search for the defect's structures."]}}